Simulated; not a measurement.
{"formula": "Pb2ZrTiO6", "space_group": "R3m", "property": "orbital make-up of the electronic states", "method": {"name": "r²SCAN, with Löwdin's projections of the states", "program": "our DFT code", "known_error": "In our tests on 61 crystals, our DFT code and VASP agreed within 0.05 eV on a centre and 1 point on a share nine times in ten, but another choice of orbitals often changes a share by 10 to 60% of itself, and typically moves a centre by 0.1 eV, or by 0.3 for an early metal's d and 0.7 for a metal's p."}, "notes": ["Our DFT code projects the states on free atoms' orbitals, made orthogonal by Löwdin's method, and our own script averages over energy, so counts and shares are approximate.", "A shell's centre is the mean energy of the middle 80% of its filled states, over all its element's atoms, and its marks are the means around their 10% and 90% points. Its count includes its share of the bonds, so a formally empty shell has one too.", "What a shell has below the lowest energy that is counted, as in the 2s bands of N, O and F, is left out, so its count can be short.", "Energies are from the valence-band top, and states are counted down to −12 eV, or −17 for Pb 6s. A shell may have gaps between its marks, so its centre is a mean and needn't be a level. Weight in a distant band can pull a mark far out, and the centre too.", "The shares of the highest filled and the lowest empty state are means over any states that are degenerate with them. Those within 0.3 eV can differ, since a flatter band nearby can outweigh that state.", "The rest of the states lies in shells that aren't named, such as most elements' outer s, or in no orbital, as between the atoms. Most metals' empty p shells aren't projected on, so their neighbours' counts and shares take in part of that weight.", "These states are calculated without spin–orbit coupling, which would split Pb 6p.", "The remaining notes are on the crystal's structure and ground state.", "In a wide-gap oxide of Ti, V, Nb, Ta, Mo or W, the gap in r²SCAN is typically 0 to 15% below the measured edge of absorption, by our tests."], "caution": "The crystal's structure or ground state is in some doubt; see the notes after the results.", "structure": {"cell": {"a": 5.735, "c": 14.245}, "sites": [["Pb", "3a", 0, 0, 0], ["Pb", "3a", 0, 0, 0.4975], ["Zr", "3a", 0, 0, 0.7296], ["Ti", "3a", 0, 0, 0.2297], ["O", "9b", 0.1667, 0.8333, 0.2936], ["O", "9b", 0.1768, 0.8232, 0.7987]], "relaxed_in": "r²SCAN", "starting_structure": "a calculated one from the Materials Project"}, "values": {"filled_shells": {"Pb 6s": {"electrons_per_atom": 1.8, "centre_eV": -5.52, "lower_mark_eV": -7.3, "upper_mark_eV": -0.8}, "Pb 6p": {"electrons_per_atom": 0.9, "centre_eV": -3.08, "lower_mark_eV": -4.5, "upper_mark_eV": -1.1}, "Zr 4d": {"electrons_per_atom": 1.8, "centre_eV": -3.42, "lower_mark_eV": -5.7, "upper_mark_eV": -1.5}, "Ti 3d": {"electrons_per_atom": 1.9, "centre_eV": -3.31, "lower_mark_eV": -4.9, "upper_mark_eV": -1.6}, "O 2p": {"electrons_per_atom": 4.9, "centre_eV": -2.37, "lower_mark_eV": -4.4, "upper_mark_eV": -0.8}}, "shares_within_0.3_eV_of_the_valence_band_top_percent": {"O 2p": 70, "Pb 6s": 22, "Pb 6p": 4, "Ti 3d": 1, "Zr 4d": 1, "the rest": 2}, "shares_within_0.3_eV_of_the_conduction_band_bottom_percent": {"Ti 3d": 71, "Zr 4d": 14, "O 2p": 9, "Pb 6p": 5, "the rest": 2}, "shares_of_the_highest_filled_state_percent": {"O 2p": 72, "Pb 6s": 23, "Pb 6p": 3, "the rest": 2}, "shares_of_the_lowest_empty_state_percent": {"Ti 3d": 72, "Zr 4d": 18, "O 2p": 7, "Pb 6p": 3, "the rest": 1}}, "ground_state": {"method": "r²SCAN", "program": "our DFT code", "energy_above_hull_meV_per_atom": 31, "magnetic_order": "none"}, "notes_on_the_results": {"notes": ["The remaining notes are on the crystal's structure and ground state.", "Another structure of this formula, one from the Materials Project in space group P4mm, lies 10 meV per atom below the crystal."]}, "run_times": {"this_property": ["Our DFT code, r²SCAN single point with density of states (10 atoms, 6×6×6 k-mesh, 12×12×12 k-mesh for the density of states): 16 s on 16 vCPUs (AMD EPYC)."]}}